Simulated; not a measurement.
{"property": "hyperfine couplings of a paramagnetic defect, as ESR and ENDOR would see them", "host": "β-Ga₂O₃", "formula": "Ga2O3", "defect": "Mg on a site of Ga", "symbol": "Mg_Ga", "charge": 0, "spin_S": "1/2", "lies_on": "site 2 of Ga's 2 kinds (6 O at a mean 2.00 Å in the crystal)", "method": "Every coupling is calculated by DFT, and not measured, in the plane-wave PAW program VASP 6.6.1 (a patched build), with the tensors as in Szász, Hornos, Marsman and Gali (Phys. Rev. B 88, 075202). Each is under its method's name: the screened hybrid HSE06; DD-PBE0, an unscreened hybrid with a share of 1/ε∞ = 0.265 of exact exchange (with ε∞ from r²SCAN in our DFT code); the meta-GGA r²SCAN; or the GGA PBEsol. With less exact exchange a trapped carrier tends to spread further. The cell has 170 sites, on r²SCAN's lattice from our DFT code, with the Γ point alone, a cutoff of 405 eV and the PAW files Ga_d_GW, Mg_pv and O. The starting structure and the spin came from an earlier search over sites, shapes and spins, in r²SCAN and HSE06 in our DFT code. HSE06 relaxed it at that spin, aiming at forces under 0.05 eV/Å. Each method was then made self-consistent at that one structure and spin, from HSE06's orbitals. The contact term includes VASP's perturbative term for the core's polarisation at O, which VASP finds with a GGA's potential in every method. It leaves out the frozen core's polarisation at Ga and Mg. The calculation is scalar-relativistic, with no spin–orbit coupling, and so has no g shift and no orbital term. It has no vibrations either. Nuclear spins, moments and abundances are from EasySpin's table, after Stone (IAEA INDC(NDS)-0658 and 0650).", "lab_check": "For nuclei other than transition-metal guests' own, the method passed its check against 73 measured couplings of 45 centres: HSE06's median error in a coupling's size was 7%, with 65 within 30%. DD-PBE0's was 7%, r²SCAN's 10% and PBEsol's 19%. HSE06's median error in 16 measured quadrupole couplings' sizes was 8%, and 58 of 71 centres had the point group of their source's model. Signs weren't checked, and many of the measured values were read from abstracts or from others' tables. Another 8 measured centres have no finished calculation.", "known_error": "In tests in HSE06 on a few centres, the largest coupling of the atom with the most spin changed by up to 7% in a cell twice as large (5 centres, in SiC, AlN, Si₃N₄ and HfO₂), by up to 3% with a higher cutoff and finer grids (9 centres), and by under 1% when relaxed further (10). In the first two of those tests, weaker couplings changed by up to 11% and 6%. All of those were at the Γ point. For five more centres in smaller cells of InGaZnO₄, In₂O₃ and ZnO, three of them at a mean-value point, the higher cutoff and finer grids changed none by over 4%. In narrower gaps the spin reaches further, and the errors are larger: for Se⁺ in Si, in PBEsol, 512 sites on a mesh changed the nearest Si's coupling by about 20%, and a weaker one by over a factor of two. Each PAW file was tested on a few small radicals or free ions, against all-electron X2C in PySCF in the same functional, with the coupling's operator by our own code. Each isotope below has VASP's error in a for the worst test with s-like spin, and for the worst with pure p or d spin, whose a comes from polarisation alone, where there was such a test. Those errors are percentages of the all-electron HSE06 value, and a positive one lies on the side away from zero. With p or d spin, much of r²SCAN's and PBEsol's difference from HSE06 in a is this error in the core's treatment, so b and the atoms' spins compare the functionals more fairly. The field gradients weren't tested in that way. Quadrupole couplings of B, Zn, Ga, Ge and In may be somewhat off. Searching 61 defects again, with three times the random moves, found a lower state at 7 of their 183 stable charges (4%).", "definitions": "Couplings are for H = S·A·I, with the state's whole spin S, and include the sign of the isotope's magnetic moment. The isotropic part a is the contact term. The axial part b is half of the dipolar principal value of largest size, so an axial tensor has a + 2b along its axis and a − b across it. At g = 2, 28.0 MHz splits a line by 1 mT. Vzz is the electric field gradient's principal value of largest size, and η is |Vxx − Vyy|/|Vzz|. In the methods other than HSE06, b and Vzz are from the principal values whose axes lie nearest to HSE06's. An atom's spin is the net spin, in electrons, of all the space that is nearer to it than to any other atom, so a vacancy's is shared among its neighbours. The parts by angular momentum are those within its PAW sphere, which misses much of a diffuse orbital and can take in some of a neighbour's. Places are in Å from the defect's middle. They and the axes are in the Cartesian frame of the primitive cell below. A small v is a vacancy.", "structure_in_HSE06": {"in_words": "One Mg lies on a 6-fold site of Ga, with 6 O at 1.98 to 2.15 Å.", "atoms_as_element_x_y_z_spin": ["Mg 0.00 0.00 0.00 0.00", "O -1.93 -0.10 -0.46 0.03", "O 0.40 1.52 -1.26 0.00", "O 1.95 -0.10 0.64 0.01", "O -0.14 1.53 1.37 0.00", "O -0.15 -1.67 1.33 0.00", "O 0.31 -1.65 -1.33 0.88"]}, "spin_on_all_atoms_by_element": {"HSE06": {"Ga": -0.02, "Mg": 0.0, "O": 1.02}, "DD-PBE0": {"Ga": -0.01, "Mg": 0.0, "O": 1.02}, "r²SCAN": {"Ga": -0.02, "Mg": -0.01, "O": 1.03}, "PBEsol": {"Ga": -0.01, "Mg": 0.0, "O": 1.02}}, "isotopes": {"²⁵Mg": {"I": "5/2", "γ/2π_MHz/T": -2.608, "Q_barn": 0.199, "natural_abundance_percent": 10.0, "tests_on_radicals": {"with s-like spin": {"all_electron_a_in_HSE06_MHz": -177, "VASP's_error_percent": {"HSE06": 0, "r²SCAN": -6, "PBEsol": 0}}, "VASP's_error_in_b_in_HSE06_percent": 1}}, "¹⁷O": {"I": "5/2", "γ/2π_MHz/T": -5.774, "Q_barn": -0.0256, "natural_abundance_percent": 0.038, "tests_on_radicals": {"with s-like spin": {"all_electron_a_in_HSE06_MHz": -275, "VASP's_error_percent": {"HSE06": 3, "r²SCAN": 15, "PBEsol": 6}}, "with pure p spin": {"all_electron_a_in_HSE06_MHz": -58.8, "VASP's_error_percent": {"HSE06": 5, "r²SCAN": 69, "PBEsol": 19}}, "VASP's_error_in_b_in_HSE06_percent": 2}}, "⁶⁹Ga": {"I": "3/2", "γ/2π_MHz/T": 10.248, "Q_barn": 0.171, "natural_abundance_percent": 60.108, "tests_on_radicals": {"with s-like spin": {"all_electron_a_in_HSE06_MHz": 1783, "VASP's_error_percent": {"HSE06": -1, "r²SCAN": -3, "PBEsol": 0}}, "with pure p spin": {"all_electron_a_in_HSE06_MHz": -310, "VASP's_error_percent": {"HSE06": 22, "r²SCAN": 31, "PBEsol": 5}}, "VASP's_error_in_b_in_HSE06_percent": -2}}}, "about_the_shells": "No symmetry was imposed on the runs. The approximate point group has those of the crystal's operations that keep the nearby atoms within 0.07 Å (0.2 Å in a flexible network, if its bonds match), and the main spins and their couplings within 15%, in HSE06 or on a mesh if one was run. Spins and tensors are averaged over it, since the supercell and its k-point often have less symmetry than the defect. Where they split like nuclei by more than that, the group found is too low. A shell is the nuclei of one element that lie about as far from the defect's middle and whose principal values match within about 5% of the largest, by symmetry or by chance. Its values are their mean, and its place, neighbours and axis are those of one of them. Only the defect's own atoms, those with the most spin and the most strongly coupled are given, and none that lies nearly as close to the defect's image in the next cell. The values are for one frozen structure, whose spin can be gathered on fewer atoms than ESR finds. A real centre that hops or tunnels between like distortions shows their average, and one on another of the host's sites may differ.", "approximate_point_group": "C1", "shells": [{"nucleus": "²⁵Mg", "count": 1, "role": "the defect's own", "place_Å": "0.00 0.00 0.00", "from_the_nearest_atom_with_the_most_spin_Å": 2.15, "neighbours": "6 O at 1.98 to 2.15 Å", "spin_on_each_atom": {"HSE06": -0.004, "DD-PBE0": -0.004, "r²SCAN": -0.005, "PBEsol": -0.003}, "spin_in_its_sphere_in_HSE06": {"s": -0.001, "p": -0.001}, "isotropic_a_MHz": {"HSE06": 1.95, "DD-PBE0": 1.91, "r²SCAN": 1.95, "PBEsol": 1.8}, "axial_b_MHz": {"HSE06": -0.28, "DD-PBE0": -0.29, "r²SCAN": -0.19, "PBEsol": -0.13}, "principal_values_in_HSE06_MHz": [2.24, 2.23, 1.38], "axis_of_b_in_HSE06": "-0.15 0.79 0.60", "quadrupole_coupling_eQVzz/h_MHz": {"HSE06": 7.13, "DD-PBE0": 7.15, "r²SCAN": 6.22, "PBEsol": 4.94}, "η_in_HSE06": 0.67}, {"nucleus": "¹⁷O", "count": 1, "role": "the one with the most spin in HSE06", "place_Å": "0.31 -1.65 -1.33", "neighbours": "2 Ga at 1.92 to 2.09 Å and 1 Mg at 2.15 Å", "spin_on_each_atom": {"HSE06": 0.876, "DD-PBE0": 0.888, "r²SCAN": 0.724, "PBEsol": 0.521}, "spin_in_its_sphere_in_HSE06": {"s": 0.013, "p": 0.696}, "isotropic_a_MHz": {"HSE06": -52.1, "DD-PBE0": -53.4, "r²SCAN": -88.6, "PBEsol": -21.2}, "core's_part_of_a_in_HSE06_MHz": 110, "axial_b_MHz": {"HSE06": -129, "DD-PBE0": -131, "r²SCAN": -108, "PBEsol": -75.8}, "principal_values_in_HSE06_MHz": [-311, 78.3, 75.9], "axis_of_b_in_HSE06": "1.00 -0.04 -0.08", "quadrupole_coupling_eQVzz/h_MHz": {"HSE06": -14.0, "DD-PBE0": -14.3, "r²SCAN": -10.8, "PBEsol": -6.15}, "η_in_HSE06": 0.41}, {"nucleus": "⁶⁹Ga", "count": 1, "place_Å": "-0.16 -1.60 -3.19", "from_the_nearest_atom_with_the_most_spin_Å": 1.92, "neighbours": "4 O at 1.81 to 1.92 Å", "spin_on_each_atom": {"HSE06": -0.006, "DD-PBE0": -0.005, "r²SCAN": -0.006, "PBEsol": -0.003}, "spin_in_its_sphere_in_HSE06": {"s": -0.004, "p": -0.01, "d": 0.005}, "isotropic_a_MHz": {"HSE06": -75.9, "DD-PBE0": -75.4, "r²SCAN": -75.2, "PBEsol": -56.6}, "axial_b_MHz": {"HSE06": 2.12, "DD-PBE0": 2.15, "r²SCAN": 1.86, "PBEsol": 1.78}, "principal_values_in_HSE06_MHz": [-79.6, -76.4, -71.7], "axis_of_b_in_HSE06": "-0.60 0.01 0.80", "quadrupole_coupling_eQVzz/h_MHz": {"HSE06": 34.1, "DD-PBE0": 34.5, "r²SCAN": 29.4, "PBEsol": 25.1}, "η_in_HSE06": 0.27}, {"nucleus": "⁶⁹Ga", "count": 1, "place_Å": "-0.02 -3.19 0.04", "from_the_nearest_atom_with_the_most_spin_Å": 2.09, "neighbours": "6 O at 1.93 to 2.09 Å", "spin_on_each_atom": {"HSE06": -0.006, "DD-PBE0": -0.006, "r²SCAN": -0.006, "PBEsol": -0.005}, "spin_in_its_sphere_in_HSE06": {"s": -0.003, "p": -0.005}, "isotropic_a_MHz": {"HSE06": -40.4, "DD-PBE0": -39.8, "r²SCAN": -41.6, "PBEsol": -39.1}, "axial_b_MHz": {"HSE06": 0.34, "DD-PBE0": 0.33, "r²SCAN": 0.53, "PBEsol": 0.35}, "principal_values_in_HSE06_MHz": [-41.0, -40.4, -39.7], "quadrupole_coupling_eQVzz/h_MHz": {"HSE06": 19.8, "DD-PBE0": 20.1, "r²SCAN": 16.9, "PBEsol": 13.8}, "η_in_HSE06": 0.15}, {"nucleus": "¹⁷O", "count": 1, "place_Å": "-1.93 -0.10 -0.46", "from_the_nearest_atom_with_the_most_spin_Å": 2.86, "neighbours": "2 Ga at 1.81 to 1.82 Å and 1 Mg at 1.98 Å", "spin_on_each_atom": {"HSE06": 0.032, "DD-PBE0": 0.029, "r²SCAN": 0.068, "PBEsol": 0.097}, "spin_in_its_sphere_in_HSE06": {"s": 0.001, "p": 0.029}, "isotropic_a_MHz": {"HSE06": -6.13, "DD-PBE0": -6.19, "r²SCAN": -10.8, "PBEsol": -6.8}, "core's_part_of_a_in_HSE06_MHz": 4.67, "axial_b_MHz": {"HSE06": -5.85, "DD-PBE0": -5.42, "r²SCAN": -11.4, "PBEsol": -15.1}, "principal_values_in_HSE06_MHz": [-17.8, -0.35, -0.19], "axis_of_b_in_HSE06": "0.69 -0.41 -0.60", "quadrupole_coupling_eQVzz/h_MHz": {"HSE06": 5.49, "DD-PBE0": 5.51, "r²SCAN": 4.73, "PBEsol": 4.15}, "η_in_HSE06": 0.58}, {"nucleus": "¹⁷O", "count": 1, "place_Å": "-1.89 -3.10 -0.44", "from_the_nearest_atom_with_the_most_spin_Å": 2.78, "neighbours": "3 Ga at 1.85 to 1.93 Å", "spin_on_each_atom": {"HSE06": 0.027, "DD-PBE0": 0.025, "r²SCAN": 0.04, "PBEsol": 0.049}, "spin_in_its_sphere_in_HSE06": {"s": 0.001, "p": 0.025}, "isotropic_a_MHz": {"HSE06": -4.14, "DD-PBE0": -4.33, "r²SCAN": -5.29, "PBEsol": -2.78}, "core's_part_of_a_in_HSE06_MHz": 4.08, "axial_b_MHz": {"HSE06": -5.23, "DD-PBE0": -5.0, "r²SCAN": -7.19, "PBEsol": -8.01}, "principal_values_in_HSE06_MHz": [-14.6, 1.16, 1.02], "axis_of_b_in_HSE06": "0.71 0.43 -0.56", "quadrupole_coupling_eQVzz/h_MHz": {"HSE06": 6.66, "DD-PBE0": 6.66, "r²SCAN": 6.25, "PBEsol": 6.04}, "η_in_HSE06": 0.13}, {"nucleus": "¹⁷O", "count": 1, "place_Å": "2.75 -3.10 -2.46", "from_the_nearest_atom_with_the_most_spin_Å": 3.05, "neighbours": "3 Ga at 1.84 to 1.96 Å", "spin_on_each_atom": {"HSE06": 0.02, "DD-PBE0": 0.018, "r²SCAN": 0.037, "PBEsol": 0.045}, "spin_in_its_sphere_in_HSE06": {"s": 0.001, "p": 0.019}, "isotropic_a_MHz": {"HSE06": -3.78, "DD-PBE0": -3.79, "r²SCAN": -6.27, "PBEsol": -3.88}, "core's_part_of_a_in_HSE06_MHz": 3.05, "axial_b_MHz": {"HSE06": -3.89, "DD-PBE0": -3.64, "r²SCAN": -6.38, "PBEsol": -7.15}, "principal_values_in_HSE06_MHz": [-11.6, 0.16, 0.05], "axis_of_b_in_HSE06": "0.88 -0.36 -0.30", "quadrupole_coupling_eQVzz/h_MHz": {"HSE06": 4.73, "DD-PBE0": 4.74, "r²SCAN": 4.29, "PBEsol": 4.25}, "η_in_HSE06": 0.45}, {"nucleus": "⁶⁹Ga", "count": 1, "place_Å": "-2.92 -1.59 -0.71", "from_the_nearest_atom_with_the_most_spin_Å": 3.29, "neighbours": "4 O at 1.81 to 1.86 Å", "spin_on_each_atom": {"HSE06": -0.002, "DD-PBE0": -0.002, "r²SCAN": -0.002, "PBEsol": -0.002}, "spin_in_its_sphere_in_HSE06": {"p": -0.001}, "isotropic_a_MHz": {"HSE06": -5.89, "DD-PBE0": -5.44, "r²SCAN": -14.2, "PBEsol": -18.3}, "axial_b_MHz": {"HSE06": 0.5, "DD-PBE0": 0.5, "r²SCAN": 0.61, "PBEsol": 0.66}, "principal_values_in_HSE06_MHz": [-6.56, -6.23, -4.89], "axis_of_b_in_HSE06": "0.99 0.01 -0.14", "quadrupole_coupling_eQVzz/h_MHz": {"HSE06": 18.0, "DD-PBE0": 18.1, "r²SCAN": 17.5, "PBEsol": 17.4}, "η_in_HSE06": 0.29}], "agreement_between_methods": {"about": "Each is against HSE06. The overlap is 1 − Σ|s − s′|/Σ(|s| + |s′|) over all atoms, and is 1 where their spins are the same. The counts and the mean are over the shells above that have a principal value of 5 MHz or more in HSE06, and the mean is of the changes' sizes, in the principal value whose axis lies nearest to that of HSE06's largest. DD-PBE0 has nearly HSE06's share of exact exchange in this host, so their agreement is little test.", "DD-PBE0": {"overlap_of_the_atoms'_spins": 0.99, "shells_with_the_same_sign_of_a": "7 of 7", "same_strongest_shell": true, "mean_change_in_the_largest_principal_value_percent": 3}, "r²SCAN": {"overlap_of_the_atoms'_spins": 0.85, "shells_with_the_same_sign_of_a": "7 of 7", "same_strongest_shell": true, "mean_change_in_the_largest_principal_value_percent": 47}, "PBEsol": {"overlap_of_the_atoms'_spins": 0.65, "shells_with_the_same_sign_of_a": "7 of 7", "same_strongest_shell": true, "mean_change_in_the_largest_principal_value_percent": 66}}, "host_crystal": {"space_group": "C2/m", "primitive_cell_Å": ["0.0000 3.0398 0.0000", "-1.3888 0.0000 5.6410", "6.1283 -1.5199 0.0022"], "supercell_matrix": [[-2, -2, -1], [-4, 1, 0], [1, -1, -2]], "nearest_image_Å": 12.6}, "run_times": ["a rough start in PBEsol or PBEsol+U, an HSE06 relaxation, and the couplings in HSE06 and then in the three other methods, in VASP (170 atoms): 6,907 s on 32 vCPUs (Intel Xeon)."]}